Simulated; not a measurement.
{"formula": "V2NiPd", "space_group": "P4/mmm", "property": "altermagnetism and spin splitting", "method": {"name": "r²SCAN", "program": "dft", "known_error": "Its classing of a given order agreed with a second analysis for all 137 antiferromagnets in our tests, so it is as sure as the calculated order and structure."}, "notes": ["In the calculated order, spins are opposed in all of the V–V pairs at 2.63 Å and in none at 3.50 Å. The real crystal's pattern can be another.", "The remaining notes are on the crystal's structure and ground state.", "r²SCAN can give a metal moments that are too large, or that the real one lacks, and can choose the wrong order."], "structure": {"cell": {"a": 2.634, "c": 7.485}, "sites": [["V", "2g", 0, 0, 0.2341], ["Ni", "1c", 0.5, 0.5, 0], ["Pd", "1d", 0.5, 0.5, 0.5]], "relaxed_in": "r²SCAN", "starting_structure": "a calculated one from the Alexandria database"}, "values": {"is_altermagnet": false, "largest_spin_moment_within_a_sphere_μB": 0.97}, "ground_state": {"method": "r²SCAN", "program": "dft", "energy_above_hull_meV_per_atom": 64, "magnetic_order": "antiferromagnetic"}, "notes_on_the_results": {"notes": ["It isn't an altermagnet, since a translation takes one spin's atoms to the other's, which makes the two spins' bands the same at every k-point. None of the orders that were searched is one."]}}